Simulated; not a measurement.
{"formula": "Ti3Co2Pd2As4", "space_group": "Pm", "property": "electric field gradients and quadrupole couplings", "method": {"name": "r²SCAN", "program": "dft", "known_error": "In our tests on 74 crystals, none a known magnet or with a U, 83 quadrupole couplings lay typically 10% from the measured ones, but small ones can be far off, and in four salts with nearly degenerate d orbitals Fe's Mössbauer splittings were mostly 1.6 to 3 times too large."}, "notes": ["The gradients are for atoms at rest. Vzz is the tensor's principal value of largest size. A coupling is the size of eQVzz/h, for the isotope's tabulated quadrupole moment Q (Stone, IAEA, INDC(NDS)-0833, 2021). A site's number counts its element's sites in the structure's order.", "The gradients are those of the magnetic state, whose order, uneven filling of the orbitals or slight distortion can give a site a gradient or an asymmetry that the structure's symmetry forbids. Where it makes a site's atoms differ, the largest is given. An NQR line leaves out the hyperfine field of that order, which would split it.", "The remaining notes are on the crystal's structure and ground state.", "r²SCAN puts the magnetic metals Cr, Fe and Co too low in energy beside many of their compounds, so one that has been made can seem unstable, most of all where that element is among its competing phases.", "r²SCAN can give a metal moments that are too large, or that the real one lacks, and can choose the wrong order."], "caution": "Some of these results are doubtful; see the notes after them.", "values": {"sites": {"Ti1": {"Vzz_1e21_V_per_m2": -1.78, "asymmetry": 0.28, "isotope": "49Ti", "quadrupole_coupling_size_MHz": 10.6, "highest_NQR_line_MHz": 2.26}, "Ti2": {"Vzz_1e21_V_per_m2": -2.11, "asymmetry": 0.36, "isotope": "49Ti", "quadrupole_coupling_size_MHz": 12.6, "highest_NQR_line_MHz": 2.67}, "Ti3": {"Vzz_1e21_V_per_m2": 3.16, "asymmetry": 0.83, "isotope": "49Ti", "quadrupole_coupling_size_MHz": 18.9, "highest_NQR_line_MHz": 3.75}, "Co1": {"Vzz_1e21_V_per_m2": 2.41, "asymmetry": 0.35, "isotope": "59Co", "quadrupole_coupling_size_MHz": 24.5, "highest_NQR_line_MHz": 5.18}, "Co2": {"Vzz_1e21_V_per_m2": 3.05, "asymmetry": 0.5, "isotope": "59Co", "quadrupole_coupling_size_MHz": 31.0, "highest_NQR_line_MHz": 6.47}, "Pd1": {"Vzz_1e21_V_per_m2": null}, "Pd2": {"Vzz_1e21_V_per_m2": null}, "As1": {"Vzz_1e21_V_per_m2": 2.82, "asymmetry": 0.0, "Vzz_axis": "along a", "isotope": "75As", "quadrupole_coupling_size_MHz": 21.2, "highest_NQR_line_MHz": 10.6}, "As2": {"Vzz_1e21_V_per_m2": -6.2, "asymmetry": 0.82, "Vzz_axis": "towards a neighbouring Ti", "isotope": "75As", "quadrupole_coupling_size_MHz": 46.6, "highest_NQR_line_MHz": 25.8}, "As3": {"Vzz_1e21_V_per_m2": 10.6, "asymmetry": 0.59, "Vzz_axis": "at 68° to its shortest bond (to Co)", "isotope": "75As", "quadrupole_coupling_size_MHz": 79.6, "highest_NQR_line_MHz": 42.0}, "As4": {"Vzz_1e21_V_per_m2": 3.8, "asymmetry": 0.29, "Vzz_axis": "at 32° to its shortest bond (to Co)", "isotope": "75As", "quadrupole_coupling_size_MHz": 28.6, "highest_NQR_line_MHz": 14.5}}}, "structure": {"cell": {"a": 6.287, "b": 3.773, "c": 7.191, "beta": 91.36}, "sites": [["Ti", "1a", 0, 0, 0], ["Ti", "1a", 0.4928, 0, 0.8713], ["Ti", "1b", 0.5562, 0.5, 0.4798], ["Co", "1a", 0.4028, 0, 0.2316], ["Co", "1b", 0.6527, 0.5, 0.1202], ["Pd", "1a", 0.8827, 0, 0.6108], ["Pd", "1b", 0.1869, 0.5, 0.746], ["As", "1a", 0.2815, 0, 0.5336], ["As", "1a", 0.7726, 0, 0.2846], ["As", "1b", 0.2736, 0.5, 0.0926], ["As", "1b", 0.7704, 0.5, 0.8169]], "relaxed_in": "r²SCAN", "starting_structure": "a calculated one from the Open Quantum Materials Database"}, "ground_state": {"method": "r²SCAN", "program": "dft", "energy_above_hull_meV_per_atom": 82, "magnetic_order": "ferromagnetic", "kind_of_order_is_decided_in_this_method": false}, "notes_on_the_results": {"notes": ["In 10²¹ V/m², Vzz comes out as −3.81 (asymmetry 0.32) at Pd1 and +1.48 (asymmetry 0.44) at Pd2. That isn't given as a value, since it's what is left of large parts that cancel, on which our codes have disagreed.", "By Löwdin's projections, As2's p orbital along the axis of Vzz holds 1.33 electrons, and the two across it 1.26 each on average; As3's p orbital along the axis of Vzz holds 1.23 electrons, and the two across it 1.31 each on average; As4's p orbital along the axis of Vzz holds 1.29 electrons, and the two across it 1.33 each on average. These counts move charge from anions to cations, so they compare only between sites with like neighbours, and to about 0.03 electron. In our tests an imbalance of under 0.2 electron followed the gradient poorly.", "At Ti1, Ti2, Ti3, Co1 and Co2, a coarser mesh of k-points may change the gradient by up to a quarter, or by 0.04 × 10²¹ V/m² where it is small.", "Where the asymmetry is near 1, Vzz's sign and axis say little.", "The remaining notes are on the crystal's structure and ground state.", "The magnetic order is undecided, since the lowest states are too close to rank with confidence."]}, "run_times": {"this_property": ["r²SCAN single point with electric field gradients, 2 runs (11 atoms, spin-polarised): 1.8 min (512 k-points) and 3.5 min (1,080 k-points) on 16 vCPUs (AMD EPYC).", "r²SCAN single point (11 atoms, 512 k-points, spin-polarised): 2.2 min on 16 vCPUs (AMD EPYC).", "Together these used 2.0 vCPU-hours."]}}